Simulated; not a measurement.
{"formula": "FeCr2S4", "space_group": "C2/m", "property": "surface energy and work function", "of": {"face": "(4 0 -1)", "termination": "half a plane of Fe, with S at 0.22 Å beneath it as cut"}, "method": {"name": "r²SCAN on a slab", "program": "dft", "known_error": "In our r²SCAN tests on four faces of Fe and Ni, work functions were 0.25 to 1.0 eV too low, and Fe's mean surface energy matched measurement; other magnets' are untested."}, "notes": ["The slab was started in the crystal's magnetic order, and no other was tried at the face.", "The surface stress is rough: in our test on one face of a metal, it went from 0.8 to 1.9 N/m with the mesh and the thickness.", "The moments are sizes, for each element's outermost atoms, however deep those lie. Each is within a sphere whose radius is about 0.4 of its atom's shortest bond, so a change in that bond at the face changes the value by that alone.", "The cut leaves half of one plane on each side, and a face that ends in a whole plane can have very different values.", "The cut breaks 8.2 Fe–S (2.43 to 2.50 Å), 5.4 Cr–S (2.41 Å) and 2.7 Fe–Cr (2.95 Å) bonds per nm², for the two new faces together.", "The slab is bare and stoichiometric. A learned potential (PET-OMat) chose its cut and starting positions, from which r²SCAN relaxed it. A reconstruction may have been missed, and no other thickness was tried.", "The remaining notes are on the crystal's structure and ground state.", "A real form can lie above another if it is made at high pressure or temperature. DFT can also misrank two forms, as r²SCAN puts rutile above anatase, and hcp Co above bcc.", "r²SCAN's large moments can open a gap in a chalcogenide or pnictide of Fe, Co or Ni that is really a metal, as FeSe is, though a real gap may also be over twice as wide.", "r²SCAN can choose the wrong magnetic order, or give one to a crystal that really has none."], "caution": "Some of these results are doubtful; see the notes after them.", "values": {"surface_energy_J_per_m2": 0.69, "work_function_eV": null, "tensile_surface_stress_averaged_over_directions_N_per_m": 0.6, "outer_atoms_move_out_from_slab_middle_A": {"Fe": -0.44}, "moment_within_spheres_of_topmost_atoms_μB": {"Fe": 3.14, "Cr": 2.67}, "their_moment_within_spheres_in_the_crystal_μB": {"Fe": 3.35, "Cr": 2.66}}, "structure": {"cell": {"a": 12.849, "b": 3.458, "c": 6.03, "beta": 118.29}, "sites": [["Fe", "2a", 0, 0, 0], ["Cr", "4i", 0.2609, 0, 0.2715], ["S", "4i", 0.1299, 0, 0.4519], ["S", "4i", 0.366, 0, 0.0291]], "relaxed_in": "r²SCAN", "starting_structure": "a calculated one from the Materials Project", "slab": {"atoms": 56, "thickness_A": 12.8, "surface_cell": {"a": 6.92, "b": 10.78, "gamma": 80.8}}}, "ground_state": {"method": "r²SCAN", "program": "dft", "energy_above_hull_meV_per_atom": 30, "magnetic_order": "ferrimagnetic", "kind_of_order_is_decided_in_this_method": false}, "notes_on_the_results": {"notes": ["The crystal has next to no gap, but the slab has one of 0.21 eV, and its Fermi level is taken at the middle of that. So its levels are unreliable, and aren't given as values.", "Another cut of this face gives 0.71 J/m².", "The remaining notes are on the crystal's structure and ground state.", "The crystal lies 30 meV per atom above another structure of this formula, a measured one (COD 9012149) in space group Fd-3m.", "The magnetic order is undecided, since the lowest states are too close to rank with confidence.", "The gap depends on the order: in r²SCAN and on the same k-points, another state, with opposed spins and no net moment, has a gap of 0.50 eV."]}, "run_times": {"this_property": ["The learned potential PET-OMat, first guess at the structure, which DFT may not use (7 atoms): 9 s on 4 vCPUs (AMD EPYC).", "The learned potential PET-OMat, screening and relaxations of candidate slabs, 3 runs (at most 96 atoms): from 41 s (1 face) to 3.1 min (16 faces) on 16 vCPUs (AMD EPYC), summing to 4.7 min.", "r²SCAN relaxation in a fixed cell, 5 runs (spin-polarised, cell with vacuum): from 34 s (14 atoms, 66 k-points, 7 steps) to 12 min (56 atoms, 24 k-points, 14 steps) on 16 vCPUs (AMD EPYC), summing to 18 min.", "r²SCAN single point, 10 runs (spin-polarised): from 26 s (14 atoms, 144 k-points, cell with vacuum) to 7.5 min (56 atoms, 48 k-points, cell with vacuum) on 16 vCPUs (AMD EPYC), summing to 20 min.", "r²SCAN single point with band energies, 3 runs (spin-polarised, cell with vacuum): from 74 s (28 atoms, 64 k-points, bands at 13 k-points) to 8.7 min (56 atoms, 48 k-points, bands at 17 k-points) on 16 vCPUs (AMD EPYC), summing to 13 min.", "Together these used 15 vCPU-hours.", "These runs were for 5 cuts of its faces together."]}}